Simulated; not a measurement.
{"formula": "CuAl2O4", "space_group": "Cm", "property": "magnetic ground state among collinear orders", "method": {"name": "r²SCAN+U (U = 3 eV on Cu)", "program": "dft", "known_error": "It can choose the wrong order, or give one to a crystal that really has none, and on three antiferromagnets of divalent Cu in our tests, r²SCAN with a U made the strongest coupling 1.3 to 1.9 times the measured one. Its competing phases and elements may have used any of our builds. Put on one zero, their energies agreed within 0.13 meV per atom in nine of ten, but about one magnetic run in fifty ended in another state."}, "notes": ["The moments are spins alone, and a site's is that within a sphere whose radius is about 0.4 of its atom's shortest bond.", "A label such as Cu2 counts that element's sites, in the structure's order.", "In our tests on ten oxides and oxychlorides of divalent Cu, the gap in r²SCAN with a U missed measured ones by 0.4 eV on average, and was from 1.0 too narrow to 0.4 too wide.", "With a U, an order of the d orbitals can distort a crystal far more than it really does."], "caution": "Some of these results are doubtful; see the notes after them.", "values": {"magnetic_order": "antiferromagnetic", "kind_of_order_is_decided_in_this_method": true, "net_moment_μB_per_formula_unit": 0.0, "site_moments_μB": {"Cu2": [0.75, -0.75], "Cu3": [0.69, -0.69], "Cu1": [0.71, -0.71], "Cu6": [0.71, -0.71], "Cu5": [0.74, -0.74], "Cu4": [0.68, -0.68], "O9": [0.06, -0.06], "O13": [0.05, -0.05], "O11": [0.1, -0.1], "O14": [0.11, -0.11, 0.05, -0.05], "O15": [0.05, -0.05], "O6": [0.03, -0.03], "O16": [0.04, -0.04], "O3": [0.05, -0.05], "O17": [0.04, -0.04], "O2": [0.12, -0.12], "O18": [0.12, -0.12, 0.06, -0.06]}, "list_of_orders": [{"order": "the ground state's order (spins opposed in none of the Cu3–Cu6 pairs at 3.31 Å, 1/3 of the Cu1–Cu4 pairs at 3.34 Å, half of the Cu3–Cu6 pairs at 3.36 Å, all of the Cu2–Cu3 pairs at 3.43 Å, all of the Cu4–Cu6 pairs at 5.28 Å and half at 5.29 Å)", "energy_meV_per_magnetic_atom": -3.7}, {"order": "parallel spins", "energy_meV_per_magnetic_atom": 0}, {"order": "spins opposed in none of the Cu3–Cu6 pairs at 3.31 Å, none of the Cu1–Cu4 pairs at 3.34 Å, none of the Cu3–Cu6 pairs at 3.36 Å, none of the Cu2–Cu3 pairs at 3.43 Å, all of the Cu4–Cu6 pairs at 5.28 Å and all at 5.29 Å", "energy_meV_per_magnetic_atom": 0.1}, {"order": "spins opposed in all of the Cu3–Cu6 pairs at 3.31 Å, none of the Cu1–Cu4 pairs at 3.34 Å, all of the Cu3–Cu6 pairs at 3.36 Å, all of the Cu2–Cu3 pairs at 3.43 Å, none of the Cu4–Cu6 pairs at 5.28 Å and none at 5.29 Å", "energy_meV_per_magnetic_atom": 3.3}]}, "structure": {"cell": {"a": 9.78, "b": 5.745, "c": 14.055, "beta": 90.67}, "sites": [["Cu", "2a", 0, 0, 0], ["Cu", "2a", 0.0045, 0, 0.6194], ["Cu", "2a", 0.0113, 0, 0.3774], ["Cu", "2a", 0.3317, 0, 0.0408], ["Cu", "2a", 0.6608, 0, 0.7051], ["Cu", "2a", 0.6769, 0, 0.3363], ["Al", "2a", 0.1616, 0, 0.8288], ["Al", "2a", 0.3365, 0, 0.666], ["Al", "2a", 0.338, 0, 0.2864], ["Al", "2a", 0.5163, 0, 0.5012], ["Al", "2a", 0.66, 0, 0.9554], ["Al", "2a", 0.8398, 0, 0.1654], ["Al", "4b", 0.0847, 0.2468, 0.1664], ["Al", "4b", 0.2645, 0.2522, 0.5001], ["Al", "4b", 0.4077, 0.2505, 0.8317], ["O", "2a", 0.006, 0, 0.2373], ["O", "2a", 0.1653, 0, 0.1011], ["O", "2a", 0.1958, 0, 0.5724], ["O", "2a", 0.3277, 0, 0.9001], ["O", "2a", 0.3453, 0, 0.4178], ["O", "2a", 0.4789, 0, 0.7584], ["O", "2a", 0.5041, 0, 0.2347], ["O", "2a", 0.668, 0, 0.0884], ["O", "2a", 0.6861, 0, 0.5719], ["O", "2a", 0.8229, 0, 0.9012], ["O", "2a", 0.8454, 0, 0.4375], ["O", "2a", 0.9914, 0, 0.766], ["O", "4b", 0.0751, 0.2419, 0.9091], ["O", "4b", 0.104, 0.2769, 0.4277], ["O", "4b", 0.2515, 0.2642, 0.2433], ["O", "4b", 0.2528, 0.2156, 0.7491], ["O", "4b", 0.422, 0.2107, 0.5805], ["O", "4b", 0.4262, 0.2773, 0.0906]], "relaxed_in": "r²SCAN+U (U = 3 eV on Cu)", "starting_structure": "a calculated one from the Alexandria database"}, "ground_state": {"method": "r²SCAN+U", "program": "dft", "energy_above_hull_meV_per_atom": 60}, "notes_on_the_results": {"notes": ["By their coarse meshes of k-points, the list's energies can be several meV off.", "The crystal's relaxation began in space group P3m1 with 42 atoms in the primitive cell, and didn't keep that symmetry.", "Another structure of this formula, one from the Materials Project in space group I4_1/amd, lies 18 meV per atom below the crystal.", "Spins are parallel out to 3.32 Å, and opposed in half of the Cu3–Cu6 pairs at 3.35 Å and in half of the Cu1–Cu4 pairs at 3.36 Å.", "This is the lowest state found from 61 collinear starts. The list's distances and energies, per Cu, are from rougher runs with fewer k-points, on one structure from earlier in the search, far from the final one. With the two compared states relaxed and with the full k-points, this state lies 3.9 meV per Cu below parallel spins. The list leaves out further states, from +0.6 up.", "Parallel spins gain 18.3 meV per Cu in another structure, to which an opposed order led, and the comparison allows for that.", "The electrons with a U may settle in several states, and this is the lowest that a search found in this cell. The orbitals with a U have less symmetry than the starting structure, and the atoms were free to follow. A run that starts from free atoms' orbitals, with high parallel spins, ends instead in a metal. That lies 17 meV per atom above the lowest state that a search of the orbitals finds, with both on a starting guess that a learned potential had relaxed and DFT hadn't."]}}